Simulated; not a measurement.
{"formula": "W3B2", "space_group": "P4/mbm", "property": "surface energy and work function", "of": {"face": "(1 1 0)", "terminations": ["W, with 2 W at 0.69 Å beneath it as cut", "B, with W2B2 at 1.00 Å beneath it as cut"]}, "method": {"name": "r²SCAN on a slab", "program": "dft", "known_error": "In our r²SCAN tests, work functions were 0.2 eV too low on average and up to 0.7 (37 faces of 16 crystals), and five elements' mean surface energies within 21% of measurement; compounds' are untested."}, "notes": ["The surface stress is rough: in our test on one face of a metal, it went from 0.8 to 1.9 N/m with the mesh and the thickness.", "The cut breaks 37.1 W–B (2.36 to 2.41 Å) and 33.4 W–W (2.74 to 3.17 Å) bonds per nm², for the two new faces together.", "The slab's two sides differ, so its energy and stress are their means, and any pair of numbers is in the order of the terminations.", "The slab is bare and stoichiometric. A learned potential (PET-OMat) chose its cut and starting positions, from which r²SCAN relaxed it, with its middle held. A reconstruction may have been missed, and no other thickness was tried.", "The values leave out spin–orbit coupling."], "structure": {"cell": {"a": 6.029, "c": 3.158}, "sites": [["W", "2a", 0, 0, 0], ["W", "4h", 0.1688, 0.6688, 0.5], ["B", "4g", 0.3828, 0.8828, 0]], "relaxed_in": "r²SCAN", "starting_structure": "a calculated one, made by putting other elements into a structure from the Materials Project or the Crystallography Open Database and relaxing it with the learned potential PET-OMat", "slab": {"atoms": 30, "thickness_A": 12.8, "surface_cell": {"a": 3.16, "b": 8.53, "gamma": 90.0}}}, "values": {"mean_surface_energy_J_per_m2": 3.24, "work_function_eV": [4.97, 4.96], "mean_tensile_surface_stress_averaged_over_directions_N_per_m": 5.3, "outer_atoms_move_out_from_slab_middle_A": [{"W": -0.3}, {"B": -0.3}]}, "ground_state": {"method": "r²SCAN", "program": "dft", "energy_above_hull_meV_per_atom": 34, "magnetic_order": "none"}, "notes_on_the_results": {"notes": ["Another cut of this face gives 3.19 J/m², as the mean of its two sides."]}, "run_times": {"this_property": ["The learned potential PET-OMat, first guess at the structure, which DFT may not use (10 atoms): 11 s on 4 vCPUs (AMD EPYC).", "The learned potential PET-OMat, screening and relaxations of candidate slabs, 3 runs (at most 112 atoms): from 39 s (1 face) to 4.8 min (11 faces) on 16 vCPUs (AMD EPYC), summing to 6.2 min.", "r²SCAN relaxation in a fixed cell, 4 runs (cell with vacuum): from 23 s (30 atoms, 60 k-points, 6 steps) to 1.7 min (60 atoms, 30 k-points, 7 steps) on 16 vCPUs, summing to 3.4 min.", "r²SCAN single point, 6 runs: from 29 s (10 atoms, 1,782 k-points) to 4.7 min (50 atoms, 63 k-points, cell with vacuum) on 4 vCPUs, summing to 11 min.", "r²SCAN single point, 2 runs: 48 s (20 atoms, 1,008 k-points) and 82 s (60 atoms, 63 k-points, cell with vacuum) on 16 vCPUs (Intel Xeon).", "Together these used 3.9 vCPU-hours.", "These runs were for 4 cuts of its faces together."]}}